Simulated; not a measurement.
{"formula": "Ru2MnGe", "space_group": "Fm-3m", "property": "magnetic moments under pressure", "method": {"name": "r²SCAN, from cells of slightly less and more volume with the shape and atoms relaxed, at 0 K", "program": "dft", "known_error": "In our tests of r²SCAN on three strongly magnetic metals, the net moment's fall with pressure was within 12% of the measured one in two of them, but three times too small in YFe₂, and in 29 crystals whose d ln m/d ln V was 1 or more, another meta-GGA found no magnetic order in half, and typically differed by a factor of two in the rest."}, "notes": ["The remaining notes are on the crystal's structure and ground state.", "r²SCAN can give a metal moments that are too large, or that the real one lacks, and can choose the wrong order."], "caution": "The crystal's structure or ground state is in some doubt; see the notes after the results.", "values": {"log_moment_slope_with_log_volume": 0.76, "hydrostatic_bulk_modulus_GPa": 236}, "structure": {"cell": {"a": 5.971}, "sites": [["Ru", "8c", 0.25, 0.25, 0.25], ["Mn", "4a", 0, 0, 0], ["Ge", "4b", 0.5, 0.5, 0.5]], "relaxed_in": "r²SCAN", "starting_structure": "a calculated one from the Materials Cloud three-dimensional crystals database, as copied in the data set Massive Atomic Diversity"}, "ground_state": {"method": "r²SCAN", "program": "dft", "energy_above_hull_meV_per_atom": 0, "magnetic_order": "antiferromagnetic"}, "notes_on_the_results": {"notes": ["With 2% less and more volume (steps of 0.02 in ln V), and the shape and atoms relaxed, in the same magnetic order, the pressure changes by +4.95 and −4.48 GPa, which is a bulk modulus of 236 GPa.", "The integral of the spin density's size, which is 1.03 μB per atom, changes by −1.50% when squeezed and by +1.52% when stretched, so d ln m/d ln V is 0.76.", "The remaining notes are on the crystal's structure and ground state.", "In its magnetic order, a distortion shifts atoms by up to 0.01 Å, which is averaged out in the structure that is given."]}, "run_times": {"this_property": ["r²SCAN relaxation in a fixed cell, 5 runs (8 atoms, 864 k-points, spin-polarised): from 9 s to 14 s (both of those: 1 step) on 16 vCPUs (AMD EPYC), summing to 57 s."]}}